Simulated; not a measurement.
{"material": "amorphous Ge₇Se₇₃Te₂₀", "family": "selector and phase-change alloys", "design": {"base": "Se", "second": "Ge", "second_percent": 7, "third": "Te", "third_percent": 20, "fourth": null, "fourth_percent": 0}, "nominal_atomic_percent": {"Ge": 7.0, "Se": 73.0, "Te": 20.0}, "method": "One cell of this glass. A learned potential (a NEP) made a melt of about 100 atoms at 1400 K. The DFT code then cooled it on r²SCAN+rVV10's own forces, from 1200 to 300 K at 14 K/ps under 0.3 GPa, at Γ, with large-core PAW datasets, a cutoff of 300 eV, a smearing of 0.15 eV, steps of 10 fs and a loose convergence of the electrons. It then relaxed the atoms and the volume at 0 K, with its usual datasets. One cell's values scatter about the glass's. The load was chosen to bring six trial glasses near their measured densities when a learned potential cooled them. So fast a quench leaves more disorder than a real glass has, and the composition may really crystallise or unmix. The DFT code calculated the cells in r²SCAN+rVV10 at Γ, without spin. A cell counts as relaxed if no force is over 0.15 eV/Å. A learned potential proposes how the ions follow a strain or a field, and directions in which it slides are pinned. That can leave one cell's modulus a fifth too high. The moduli are Voigt's averages, an upper bound. Neighbours are counted within 0.4 Å of the sum of their covalent radii but not across four-membered rings, and their means are over the atoms. The mean bond length averages each kind of bond's median. The formation energy is from the elements' crystals, in the same build and at the same cutoff but on their own k-meshes, with no correction. The electrons' responses are plain r²SCAN's. ε∞ and the Born charges are by perturbation theory, on a shifted 2×2×2 mesh. The spectrum is the DFT code's, of independent electrons on a 2×2×2 mesh, with the empty bands raised by HSE06's shift. Tauc's line is fitted where α is 100,000 to 400,000 per cm. The index is at 1550 nm, from that spectrum alone. The index leaves out the defects' absorption, below the Tauc gap or under 0.25 eV in r²SCAN. From that cut up to the foot of the range of Tauc's fit, or to 0.2 eV above the cut if that is higher, ε₂ is capped by a curve of Tauc's form, (1 − cut/E)², which is scaled to meet the spectrum there, so that ε₂ falls to zero with no step. That shape is a choice. The cut, and the share of ε₂ that the cap keeps, are the whole glass's. A nearly gapless cell's index can be a fifth from the others'. In plain r²SCAN this cell's gap is 1.12 eV at Γ, but 1.04 eV on the spectrum's mesh, so a gap at Γ overstates its band gap.", "check_against_measurements": "None of these values has been checked against measurements.", "atoms_in_the_cell": {"Ge": 7, "Se": 73, "Te": 20}, "density_g_per_cm3": 4.526, "youngs_modulus_gpa": null, "mean_coordination": 2.18, "mean_bond_length_angstrom": 2.453, "formation_energy_ev_per_atom": 0.026, "static_dielectric_constant": 12.588, "refractive_index": 2.857, "tauc_gap_ev": null, "bulk_modulus_gpa": null, "shear_modulus_gpa": null, "electronic_dielectric_constant": 8.287, "hse06_gap_between_levels_at_gamma_ev": 1.569, "failures": [], "structure_relaxed_by_dft": {"cubic_cell_side_angstrom": 14.794, "positions_angstrom": {"Ge": [[11.32, 3.093, 11.96], [1.652, 13.368, 5.832], [5.129, 10.407, 11.574], [13.17, 10.229, 1.448], [3.054, 10.176, 8.854], [13.362, 0.047, 5.401], [8.24, 13.162, 2.023]], "Se": [[2.111, 1.962, 11.541], [8.732, 1.435, 3.576], [3.437, 7.992, 2.38], [13.193, 12.414, 5.169], [2.714, 5.051, 3.743], [12.256, 11.362, 11.377], [10.946, 5.3, 9.282], [2.74, 9.519, 6.59], [12.899, 3.978, 0.549], [14.198, 6.273, 10.815], [11.387, 0.612, 6.575], [13.228, 0.298, 10.813], [4.67, 8.13, 6.486], [3.302, 3.006, 4.799], [2.485, 6.953, 13.691], [1.84, 12.186, 9.241], [7.044, 3.652, 13.578], [7.731, 6.739, 5.101], [5.213, 2.524, 1.443], [12.133, 7.142, 10.1], [14.356, 9.323, 3.332], [5.007, 4.59, 12.922], [0.685, 0.705, 6.339], [2.913, 14.493, 14.282], [5.748, 12.301, 12.897], [14.328, 9.123, 13.165], [1.276, 12.951, 3.549], [7.997, 9.812, 6.64], [6.621, 3.257, 5.98], [5.913, 1.572, 10.739], [4.016, 13.437, 6.199], [5.369, 10.521, 9.224], [10.615, 1.153, 13.122], [8.004, 0.671, 1.46], [5.988, 12.706, 1.582], [6.613, 6.455, 1.293], [2.779, 10.305, 12.073], [0.757, 6.363, 8.894], [6.931, 1.102, 5.117], [1.362, 14.734, 12.46], [0.255, 7.255, 14.403], [8.292, 0.323, 8.007], [11.953, 4.902, 13.424], [3.665, 12.314, 14.138], [9.721, 11.915, 0.653], [6.191, 10.407, 1.121], [11.419, 12.069, 6.855], [9.528, 0.473, 9.954], [11.971, 9.99, 7.77], [0.473, 11.894, 7.318], [13.377, 10.237, 9.643], [1.655, 3.24, 0.175], [7.072, 13.09, 8.277], [9.974, 8.247, 1.54], [11.699, 0.823, 1.83], [14.717, 10.979, 14.579], [9.567, 4.426, 10.993], [8.671, 12.054, 11.51], [2.371, 8.594, 10.487], [7.767, 0.504, 11.631], [0.427, 4.938, 3.237], [1.012, 4.139, 8.195], [3.64, 8.633, 0.114], [10.525, 6.189, 2.594], [14.112, 5.822, 5.123], [11.06, 3.125, 1.745], [3.956, 5.926, 6.862], [4.068, 5.597, 9.194], [8.652, 13.048, 4.378], [13.088, 2.612, 10.39], [11.891, 8.567, 0.218], [0.91, 3.618, 12.791], [4.145, 0.58, 7.49]], "Te": [[6.869, 4.985, 3.468], [10.124, 10.091, 12.081], [1.887, 10.343, 3.135], [4.171, 14.649, 9.962], [3.887, 4.62, 0.533], [10.299, 6.486, 5.073], [11.619, 12.065, 2.48], [8.373, 5.685, 14.44], [10.73, 3.028, 5.614], [8.81, 11.345, 8.908], [6.584, 8.398, 12.465], [13.655, 3.964, 6.796], [3.356, 1.437, 2.802], [5.831, 9.499, 3.467], [13.092, 0.376, 13.359], [8.501, 10.416, 4.279], [13.858, 1.131, 3.126], [6.453, 5.049, 9.833], [8.771, 3.589, 7.435], [7.666, 7.534, 10.122]]}}, "notes_on_the_results": {"why_null": "Values of tauc_gap_ev that aren't known to be sound are left out. Values of youngs_modulus_gpa, bulk_modulus_gpa and shear_modulus_gpa that aren't known to be sound are left out."}, "run_times": ["melt and quench on a learned NEP in LAMMPS, and an anneal on PET-MAD-S 1.6, of which only 4 hot melts are used here, 6 runs (100 atoms): 658 to 1,035 s each on 4 vCPUs (AMD EPYC, Intel Xeon).", "r²SCAN+rVV10 dynamics in the DFT code, for one of a quench's four stages, 16 runs (100 atoms): 163 to 299 s each on one H100.", "r²SCAN+rVV10 relaxation, 4 runs (100 atoms): 177 to 590 s each on 8 vCPUs (Intel Xeon).", "r²SCAN optical spectrum and HSE06 levels in the DFT code, 4 runs (100 atoms): 158 to 253 s each on 16 vCPUs (Intel Xeon).", "r²SCAN+rVV10 elastic constants in the DFT code, with the ions' moves proposed by the learned potential PET-MAD-S 1.6, 4 runs (100 atoms): 212 to 366 s each on 16 vCPUs (AMD EPYC, Intel Xeon).", "r²SCAN response to a field in the DFT code, 4 runs (100 atoms): 20 to 29 s each on one H100.", "r²SCAN+rVV10 force constants in the DFT code, along moves proposed by the learned potential PET-MAD-S 1.6, 4 runs (100 atoms): 133 to 307 s each on 16 vCPUs (AMD EPYC, Intel Xeon)."]}